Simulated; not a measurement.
{"formula": "SrMn2AsP", "space_group": "I4mm", "property": "band gap", "method": {"name": "HSE06, without phonons or spin–orbit coupling", "program": "dft", "known_error": "In our tests on 44 magnetic insulators of 3d metals, HSE06 missed the measured gap, mostly an edge of absorption, by 0.7 eV on average, and was usually too wide."}, "notes": ["HSE06's band edges were sought on its k-mesh, at points where the ground state's bands lie at or near their edges, and where its own levels pointed to a narrower gap. So a place that symmetry doesn't fix is usually taken from those bands, and is only rough.", "HSE06 can hold up moments and open a false gap in a compound that is really a metal, as many with one d electron or a mixed valence are.", "Coordinates of k are in the reciprocal axes of the conventional cell.", "The remaining notes are on the crystal's structure and ground state.", "r²SCAN can choose the wrong magnetic order, or give one to a crystal that really has none."], "structure": {"cell": {"a": 4.025, "c": 12.824}, "sites": [["Sr", "2a", 0, 0, 0], ["Mn", "4b", 0, 0.5, 0.2427], ["As", "2a", 0, 0, 0.3618], ["P", "2a", 0, 0, 0.6361]], "relaxed_in": "r²SCAN", "starting_structure": "a calculated one from the Open Quantum Materials Database"}, "values": {"band_gap_eV": 1.06, "gap_type": "indirect", "valence_top_at": "near k = (0.12, 0.12, 0)", "conduction_bottom_at": "zone-boundary point k = (0, 0, 1)", "least_direct_gap_eV": 1.26, "least_direct_gap_at": "zone-boundary point k = (0, 0, 1)"}, "ground_state": {"method": "r²SCAN", "program": "dft", "energy_above_hull_meV_per_atom": 6, "band_gap_eV": 0.49, "magnetic_order": "antiferromagnetic"}, "run_times": {"this_property": ["HSE06 single point with band energies, 2 runs (5 atoms, 75 k-points, spin-polarised): 22 s (bands at 1 k-point) and 28 s (bands at 8 k-points) on 16 vCPUs (AMD EPYC)."]}}